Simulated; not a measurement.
{"formula": "Rb2NiHCl6", "space_group": "C2/m", "property": "relaxed structure and formation energy", "method": {"name": "r²SCAN+U+rVV10 (U = 2.4 eV on Ni)", "program": "dft", "known_error": "On oxides and halides with a U in our tests, it missed measured formation enthalpies by 0.03 eV per atom and volumes by 2% on average. Its competing phases and elements may have used any of our builds. Put on one zero, their energies agreed within 0.13 meV per atom in nine of ten, but about one magnetic run in fifty ended in another state."}, "notes": ["A learned potential took the relaxation's first steps, and DFT finished it. No distortion of lower symmetry was looked for, except any that an order of spins or orbitals brings, so the crystal may be unstable against one.", "The hull is built from a list of measured and predicted phases of these elements, in the same method. Most of those were relaxed by a learned potential and then loosely by DFT, which in a few left the potential's cell as it was.", "The energies of the metals with a U, and of O₂, F₂ and Cl₂, each have a shift that is fitted to measured formation enthalpies.", "A label such as Cl1 counts that element's sites, in the structure's order.", "The formation energy is relative to bcc Rb, Ni's fitted energy, H₂ molecules and Cl₂'s fitted energy.", "Our list of phases has no other structure of this formula, so none was compared.", "Its gap is called direct or indirect in the zone of the magnetic cell, which is twice as large as the crystal's primitive cell and folds its bands.", "In our tests on five chlorides and bromides, the gap in r²SCAN with a U was up to 1.5 eV too narrow.", "r²SCAN+U+rVV10 can choose the wrong magnetic order, or give one to a crystal that really has none.", "With a U, an order of the d orbitals can distort a crystal far more than it really does."], "caution": "Some of these results are doubtful; see the notes after them.", "values": {"formation_energy_eV_per_atom": -1.298, "energy_above_hull_meV_per_atom": 78, "band_gap_eV": 1.04, "gap_is_direct": false, "least_direct_gap_eV": 1.05, "density_g_per_cm3": 3.13, "volume_Å3_per_atom": 23.5, "magnetic_order": "antiferromagnetic", "kind_of_order_is_decided_in_this_method": true, "net_moment_μB_per_formula_unit": 0.0, "dimensions_of_bonding": 3, "is_polar": false, "nearest_neighbours_Å": {"H–Cl": 1.56, "Ni–Cl": 2.21, "Rb–Cl": 3.36}, "neighbours": {"Rb": "11 Cl at 3.36 to 3.62 Å", "Ni": "6 Cl (4 at 2.21 and 2 at 2.73 Å) [NiCl₆ octahedron, uneven bonds]", "H": "2 Cl at 1.56 Å (180° apart)", "Cl1": "1 H at 1.56 Å, 1 Ni at 2.73 Å and 3 Rb (1 at 3.43 and 2 at 3.62 Å)", "Cl2": "1 Ni at 2.21 Å and 4 Rb at 3.36 to 3.53 Å"}, "lowest_mixture_of_other_formulas": [{"formula": "RbNiCl3", "space_group": "P6_3/mmc", "share_of_atoms": 0.5, "formation_energy_eV_per_atom": -1.567, "structure_is_from": "the Materials Project"}, {"formula": "RbH2Cl3", "space_group": "C2/c", "share_of_atoms": 0.3, "formation_energy_eV_per_atom": -1.162, "structure_is_by_analogy": true}, {"formula": "RbCl3", "space_group": "Pnma", "share_of_atoms": 0.2, "formation_energy_eV_per_atom": -1.216, "structure_is_by_analogy": true}], "energy_above_that_mixture_meV_per_atom": 78}, "structure": {"cell": {"a": 11.129, "b": 7.161, "c": 7.736, "beta": 130.33}, "sites": [["Rb", "4i", 0.2418, 0, 0.7144], ["Ni", "2a", 0, 0, 0], ["H", "2d", 0, 0.5, 0.5], ["Cl", "4i", 0.3174, 0, 0.3498], ["Cl", "8j", 0.0233, 0.2175, 0.8203]], "relaxed_in": "r²SCAN+U+rVV10 (U = 2.4 eV on Ni)", "before_relaxation": {"source": "a calculated one from the Alexandria database", "space_group": "I4/mmm", "cell": {"a": 7.612, "c": 9.094}, "sites": [["Rb", "4d", 0, 0.5, 0.25], ["Ni", "2a", 0, 0, 0], ["H", "2b", 0, 0, 0.5], ["Cl", "4e", 0, 0, 0.3284], ["Cl", "8h", 0.2034, 0.2034, 0]]}}, "notes_on_the_results": {"notes": ["The crystal's relaxation began in space group I4/mmm with 10 atoms in the primitive cell, and didn't keep that symmetry.", "Occupations of the d shells' natural orbitals, out of 1 for each spin, with U = 2.4 eV on Ni: Ni, majority 1.00 × 3, 0.99, 0.75 and minority 1.00 × 3, 0.43, 0.15.", "The electrons with a U may settle in several states, and this is the lowest that a search found in this cell. The orbitals with a U have less symmetry than the starting structure, and the atoms were free to follow."]}, "run_times": {"relaxation_and_ground_state": ["The learned potential PET-OMat, first guess at the structure, which DFT may not use (10 atoms): 8 s on 4 vCPUs (AMD EPYC).", "r²SCAN+U+rVV10 single point, 12 runs: from 9 s (10 atoms, 75 k-points, light settings) to 23 s (10 atoms, 6×6×6 k-mesh, spin-polarised) on 4 vCPUs (Intel Xeon), summing to 2.9 min.", "r²SCAN+U+rVV10 single point, 4 runs (20 atoms, spin-polarised): from 14 s (32 k-points, light settings) to 30 s (96 k-points) on 16 vCPUs, summing to 78 s.", "r²SCAN+U+rVV10 search for the lowest filling of the orbitals, 3 runs (spin-polarised, light settings): from 29 s (20 atoms, 9 k-points) to 1.9 min (10 atoms, 16 k-points) on 4 vCPUs (Intel Xeon), summing to 3.4 min.", "r²SCAN+U+rVV10 relaxation, 7 runs (spin-polarised): from 8 s (10 atoms, 96 k-points, 2 steps) to 79 s (20 atoms, 108 k-points, 8 steps) on 16 vCPUs (Intel Xeon), summing to 2.8 min.", "r²SCAN+U+rVV10 single point with band energies, 2 runs (20 atoms, 108 k-points, spin-polarised): 44 s (bands at 50 k-points) and 47 s (bands at 54 k-points) on 16 vCPUs.", "Together these used 1.9 vCPU-hours."]}}